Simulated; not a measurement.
{"formula": "MnTi5(PO4)6", "space_group": "P1", "property": "electric field gradients and quadrupole couplings", "method": {"name": "r²SCAN+U (U = 1.7 eV on Mn and 1.4 eV on Ti)", "program": "dft", "known_error": "In our tests on 74 crystals, none a known magnet or with a U, 83 quadrupole couplings lay typically 10% from the measured ones, but small ones can be far off, and in four salts with nearly degenerate d orbitals Fe's Mössbauer splittings were mostly 1.6 to 3 times too large."}, "notes": ["The gradients are for atoms at rest. Vzz is the tensor's principal value of largest size. A coupling is the size of eQVzz/h, for the isotope's tabulated quadrupole moment Q (Stone, IAEA, INDC(NDS)-0833, 2021). A site's number counts its element's sites in the structure's order.", "The gradients are those of the magnetic state, whose order, uneven filling of the orbitals or slight distortion can give a site a gradient or an asymmetry that the structure's symmetry forbids. Where it makes a site's atoms differ, the largest is given. An NQR line leaves out the hyperfine field of that order, which would split it.", "The remaining notes are on the crystal's structure and ground state.", "In our tests on oxides, the gap in r²SCAN with a U missed measured ones by 0.5 eV on average, and was about as often too wide as too narrow.", "r²SCAN+U can choose the wrong magnetic order, or give one to a crystal that really has none.", "With a U, an order of the d orbitals can distort a crystal far more than it really does."], "caution": "Some of these results are doubtful; see the notes after them.", "structure": {"cell": {"a": 8.432, "b": 8.471, "c": 8.476, "alpha": 61.53, "beta": 61.77, "gamma": 61.84}, "sites": [["Mn", "1a", 0, 0, 0], ["Ti", "1a", 0.1437, 0.1498, 0.1458], ["Ti", "1a", 0.2875, 0.2942, 0.2891], ["Ti", "1a", 0.4992, 0.5031, 0.5007], ["Ti", "1a", 0.6453, 0.6511, 0.6465], ["Ti", "1a", 0.7903, 0.7955, 0.7912], ["P", "1a", 0.1001, 0.6939, 0.3986], ["P", "1a", 0.1966, 0.6033, 0.8949], ["P", "1a", 0.3967, 0.1041, 0.6922], ["P", "1a", 0.5967, 0.8992, 0.195], ["P", "1a", 0.6914, 0.4024, 0.1026], ["P", "1a", 0.8945, 0.2003, 0.5991], ["O", "1a", 0.0319, 0.6636, 0.8245], ["O", "1a", 0.0495, 0.205, 0.4013], ["O", "1a", 0.106, 0.8878, 0.2471], ["O", "1a", 0.1309, 0.543, 0.3298], ["O", "1a", 0.18, 0.7478, 0.9589], ["O", "1a", 0.1968, 0.4067, 0.0515], ["O", "1a", 0.2474, 0.1048, 0.8875], ["O", "1a", 0.2545, 0.6259, 0.4847], ["O", "1a", 0.3278, 0.1372, 0.5399], ["O", "1a", 0.3934, 0.5714, 0.7372], ["O", "1a", 0.3986, 0.0553, 0.1966], ["O", "1a", 0.4814, 0.259, 0.6268], ["O", "1a", 0.5411, 0.3314, 0.1337], ["O", "1a", 0.553, 0.9065, 0.7154], ["O", "1a", 0.5641, 0.7417, 0.3909], ["O", "1a", 0.6243, 0.4859, 0.2573], ["O", "1a", 0.6551, 0.831, 0.0306], ["O", "1a", 0.7172, 0.5574, 0.905], ["O", "1a", 0.7371, 0.3973, 0.5678], ["O", "1a", 0.7425, 0.9644, 0.1765], ["O", "1a", 0.8244, 0.0367, 0.6554], ["O", "1a", 0.8877, 0.2528, 0.1081], ["O", "1a", 0.9019, 0.7182, 0.5542], ["O", "1a", 0.959, 0.179, 0.746]], "relaxed_in": "r²SCAN+U (U = 1.7 eV on Mn and 1.4 eV on Ti)", "starting_structure": "a calculated one from the Materials Project"}, "values": {"sites": {"Mn": {"Vzz_1e21_V_per_m2": 3.88, "asymmetry": 0.05, "Vzz_axis": "at 61° to its shortest bond (to O)", "isotope": "55Mn", "quadrupole_coupling_size_MHz": 30.9, "highest_NQR_line_MHz": 9.28}, "Ti1": {"Vzz_1e21_V_per_m2": -10.0, "asymmetry": 0.85, "isotope": "49Ti", "quadrupole_coupling_size_MHz": 59.7, "highest_NQR_line_MHz": 11.8}, "Ti2": {"Vzz_1e21_V_per_m2": -8.77, "asymmetry": 0.09, "isotope": "49Ti", "quadrupole_coupling_size_MHz": 52.4, "highest_NQR_line_MHz": 11.2}, "Ti3": {"Vzz_1e21_V_per_m2": 0.59, "asymmetry": 0.28, "isotope": "49Ti", "quadrupole_coupling_size_MHz": 3.53, "highest_NQR_line_MHz": 0.75}, "Ti4": {"Vzz_1e21_V_per_m2": -4.89, "asymmetry": 0.77, "isotope": "49Ti", "quadrupole_coupling_size_MHz": 29.2, "highest_NQR_line_MHz": 5.86}, "Ti5": {"Vzz_1e21_V_per_m2": -1.12, "asymmetry": 0.54, "isotope": "49Ti", "quadrupole_coupling_size_MHz": 6.71, "highest_NQR_line_MHz": 1.39}, "P1": {"Vzz_1e21_V_per_m2": -2.37, "asymmetry": 0.25}, "P2": {"Vzz_1e21_V_per_m2": -3.33, "asymmetry": 0.21}, "P3": {"Vzz_1e21_V_per_m2": -2.46, "asymmetry": 0.28}, "P4": {"Vzz_1e21_V_per_m2": -3.21, "asymmetry": 0.37}, "P5": {"Vzz_1e21_V_per_m2": -2.16, "asymmetry": 0.52}, "P6": {"Vzz_1e21_V_per_m2": -3.3, "asymmetry": 0.26}, "O1": {"Vzz_1e21_V_per_m2": 9.85, "asymmetry": 0.03, "isotope": "17O", "quadrupole_coupling_size_MHz": 6.1, "highest_NQR_line_MHz": 1.83}, "O2": {"Vzz_1e21_V_per_m2": 9.41, "asymmetry": 0.5, "isotope": "17O", "quadrupole_coupling_size_MHz": 5.82, "highest_NQR_line_MHz": 1.67}, "O3": {"Vzz_1e21_V_per_m2": 10.0, "asymmetry": 0.27, "isotope": "17O", "quadrupole_coupling_size_MHz": 6.2, "highest_NQR_line_MHz": 1.84}, "O4": {"Vzz_1e21_V_per_m2": 9.77, "asymmetry": 0.07, "isotope": "17O", "quadrupole_coupling_size_MHz": 6.05, "highest_NQR_line_MHz": 1.81}, "O5": {"Vzz_1e21_V_per_m2": 8.69, "asymmetry": 0.22, "isotope": "17O", "quadrupole_coupling_size_MHz": 5.38, "highest_NQR_line_MHz": 1.6}, "O6": {"Vzz_1e21_V_per_m2": 9.34, "asymmetry": 0.49, "isotope": "17O", "quadrupole_coupling_size_MHz": 5.78, "highest_NQR_line_MHz": 1.66}, "O7": {"Vzz_1e21_V_per_m2": 10.1, "asymmetry": 0.3, "isotope": "17O", "quadrupole_coupling_size_MHz": 6.25, "highest_NQR_line_MHz": 1.84}, "O8": {"Vzz_1e21_V_per_m2": 9.43, "asymmetry": 0.02, "isotope": "17O", "quadrupole_coupling_size_MHz": 5.83, "highest_NQR_line_MHz": 1.75}, "O9": {"Vzz_1e21_V_per_m2": 9.81, "asymmetry": 0.06, "isotope": "17O", "quadrupole_coupling_size_MHz": 6.08, "highest_NQR_line_MHz": 1.82}, "O10": {"Vzz_1e21_V_per_m2": 9.5, "asymmetry": 0.49, "isotope": "17O", "quadrupole_coupling_size_MHz": 5.88, "highest_NQR_line_MHz": 1.69}, "O11": {"Vzz_1e21_V_per_m2": 9.39, "asymmetry": 0.51, "isotope": "17O", "quadrupole_coupling_size_MHz": 5.81, "highest_NQR_line_MHz": 1.67}, "O12": {"Vzz_1e21_V_per_m2": 9.42, "asymmetry": 0.04, "isotope": "17O", "quadrupole_coupling_size_MHz": 5.83, "highest_NQR_line_MHz": 1.75}, "O13": {"Vzz_1e21_V_per_m2": 9.79, "asymmetry": 0.04, "isotope": "17O", "quadrupole_coupling_size_MHz": 6.06, "highest_NQR_line_MHz": 1.82}, "O14": {"Vzz_1e21_V_per_m2": 9.62, "asymmetry": 0.54, "isotope": "17O", "quadrupole_coupling_size_MHz": 5.95, "highest_NQR_line_MHz": 1.7}, "O15": {"Vzz_1e21_V_per_m2": 9.65, "asymmetry": 0.51, "isotope": "17O", "quadrupole_coupling_size_MHz": 5.97, "highest_NQR_line_MHz": 1.71}, "O16": {"Vzz_1e21_V_per_m2": 9.46, "asymmetry": 0.04, "isotope": "17O", "quadrupole_coupling_size_MHz": 5.85, "highest_NQR_line_MHz": 1.76}, "O17": {"Vzz_1e21_V_per_m2": 9.9, "asymmetry": 0.04, "isotope": "17O", "quadrupole_coupling_size_MHz": 6.13, "highest_NQR_line_MHz": 1.84}, "O18": {"Vzz_1e21_V_per_m2": 9.69, "asymmetry": 0.55, "isotope": "17O", "quadrupole_coupling_size_MHz": 6.0, "highest_NQR_line_MHz": 1.71}, "O19": {"Vzz_1e21_V_per_m2": 9.59, "asymmetry": 0.51, "isotope": "17O", "quadrupole_coupling_size_MHz": 5.93, "highest_NQR_line_MHz": 1.7}, "O20": {"Vzz_1e21_V_per_m2": 8.87, "asymmetry": 0.21, "isotope": "17O", "quadrupole_coupling_size_MHz": 5.49, "highest_NQR_line_MHz": 1.63}, "O21": {"Vzz_1e21_V_per_m2": 9.85, "asymmetry": 0.04, "isotope": "17O", "quadrupole_coupling_size_MHz": 6.1, "highest_NQR_line_MHz": 1.83}, "O22": {"Vzz_1e21_V_per_m2": 9.98, "asymmetry": 0.27, "isotope": "17O", "quadrupole_coupling_size_MHz": 6.18, "highest_NQR_line_MHz": 1.83}, "O23": {"Vzz_1e21_V_per_m2": 9.56, "asymmetry": 0.53, "isotope": "17O", "quadrupole_coupling_size_MHz": 5.92, "highest_NQR_line_MHz": 1.69}, "O24": {"Vzz_1e21_V_per_m2": 8.88, "asymmetry": 0.19, "isotope": "17O", "quadrupole_coupling_size_MHz": 5.5, "highest_NQR_line_MHz": 1.64}}}, "ground_state": {"method": "r²SCAN+U", "program": "dft", "energy_above_hull_meV_per_atom": 56, "magnetic_order": "antiferromagnetic"}, "notes_on_the_results": {"notes": ["By Löwdin's projections, Mn's d orbitals hold 5.21 electrons, and dxy + dx²−y² − (dxz + dyz)/2 − dz² is +0.02, with z along the axis of Vzz. These counts move charge from anions to cations, so they compare only between sites with like neighbours, and to about 0.03 electron. A positive imbalance makes Vzz more positive, but uneven p orbitals, which aren't counted, often outweigh it.", "Where the asymmetry is near 1, Vzz's sign and axis say little.", "The remaining notes are on the crystal's structure and ground state.", "The crystal's structure is within 0.1 Å of space group R3.", "The crystal's relaxation began in space group R3 with 36 atoms in the primitive cell, and didn't keep that symmetry.", "The electrons with a U may settle in several states, and this is the lowest that a search found in this cell."]}, "run_times": {"this_property": ["r²SCAN+U single point with electric field gradients (72 atoms, 60 k-points, spin-polarised): 15 min on 16 vCPUs (AMD EPYC).", "r²SCAN+U single point (72 atoms, 60 k-points, spin-polarised): 25 min on 16 vCPUs (AMD EPYC).", "Together these used 11 vCPU-hours."]}}